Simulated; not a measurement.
{"formula": "K2CuCrS4", "space_group": "Fddd", "property": "plasma frequency and Fermi velocity", "method": {"name": "r²SCAN+rVV10", "program": "The DFT code and BoltzTraP2 26.3.1", "known_error": "In our tests on 28 metals, its plasma frequencies missed the measured ones by 13% in the median and were mostly too high, most of all in the magnets Fe and FeSn, at 1.7 and 2.6 times the measured."}, "notes": ["BoltzTraP2 interpolated the bands from 313 irreducible k-points. The sums over the Fermi surface are at 300 K, without spin–orbit coupling. The plasma frequency is Drude's, unscreened. All electrons are taken to have one mean free path λ, which isn't calculated. Correlations that make electrons heavier are left out.", "These are the figures of the magnetic order that is given, and can change much with that order.", "The remaining notes are on the crystal's structure and ground state.", "Without a U, r²SCAN+rVV10 can turn an insulating sulfide or selenide with moments into a metal, as r²SCAN did GaV₄S₈ in our tests, though most such metals had no gap in HSE06 either.", "r²SCAN+rVV10 can give a metal moments that are too large, or that the real one lacks, and can choose the wrong order."], "caution": "The crystal's structure or ground state is in some doubt; see the notes after the results.", "structure": {"origin_choice": 2, "cell": {"a": 5.391, "b": 12.635, "c": 22.126}, "sites": [["K", "16g", 0.125, 0.125, 0.4452], ["Cu", "8a", 0.125, 0.125, 0.125], ["Cr", "8b", 0.125, 0.125, 0.625], ["S", "32h", 0.1057, 0.2762, 0.9302]], "relaxed_in": "r²SCAN+rVV10", "starting_structure": "a calculated one, made by putting other elements into a structure from the Materials Project or the Crystallography Open Database and relaxing it with the learned potential PET-OMat"}, "values": {"plasma_frequency_eV": 0.99, "rms_fermi_velocity_1e5_m_per_s": 1.33, "resistivity_times_mean_free_path_1e-16_ohm_m2": 77.0, "lowest_plasma_frequency_eV": 0.25, "highest_plasma_frequency_eV": 1.46, "resistivity_times_mean_free_path_along_best_axis_1e-16_ohm_m2": 37.3, "resistivity_times_mean_free_path_along_worst_axis_1e-16_ohm_m2": 626, "spin_polarisation_of_current_percent": 100}, "ground_state": {"method": "r²SCAN+rVV10", "program": "dft", "energy_above_hull_meV_per_atom": 44, "magnetic_order": "ferromagnetic", "kind_of_order_is_decided_in_this_method": false}, "notes_on_the_results": {"notes": ["The plasma frequency is 1.46 eV along a, 0.88 along b and 0.25 along c, with a root mean square of 0.99.", "The resistivity times λ is 37.3 × 10⁻¹⁶ Ω m² along a, 94.5 along b and 626 along c, with a harmonic mean of 77.0.", "The mean plasma frequency is 0.99 eV for the majority spin and 0.00 eV for the minority spin, which add in squares. In these sums the two spins have 0.50 and 0.00 states per eV and atom. With one relaxation time, the current's spin polarisation is 100%, in favour of the majority spin.", "The remaining notes are on the crystal's structure and ground state.", "The magnetic order is undecided, since the lowest states are too close to rank with confidence."]}, "run_times": {"this_property": ["r²SCAN+rVV10 single point with band energies, 5 runs (16 atoms, 320 k-points, spin-polarised): from 33 s to 1.9 min (both of those: bands at 320 k-points) on 16 vCPUs, summing to 5.0 min.", "BoltzTraP2, band interpolation and Boltzmann transport, 3 runs (16 atoms, 7 bands): from 2 s (48 irreducible k-points) to 3 s (313 irreducible k-points) on 4 vCPUs (AMD EPYC), summing to 7 s.", "Together these used 81 vCPU-minutes."]}}